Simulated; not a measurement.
{"formula": "HfZrTiNi3PdAs4", "space_group": "Pm", "property": "plasma frequency and Fermi velocity", "method": {"name": "r²SCAN", "program": "The DFT code and BoltzTraP2 26.3.1", "known_error": "In our tests on 28 metals, its plasma frequencies missed the measured ones by 13% in the median and were mostly too high, most of all in the magnets Fe and FeSn, at 1.7 and 2.6 times the measured."}, "notes": ["BoltzTraP2 interpolated the bands from 2286 irreducible k-points. The sums over the Fermi surface are at 300 K, without spin–orbit coupling. The plasma frequency is Drude's, unscreened. All electrons are taken to have one mean free path λ, which isn't calculated. Correlations that make electrons heavier are left out."], "caution": "Some of these results are doubtful; see the notes after them.", "values": {"plasma_frequency_eV": 0.91, "rms_fermi_velocity_1e5_m_per_s": 2.23, "resistivity_times_mean_free_path_1e-16_ohm_m2": 139, "lowest_plasma_frequency_eV": 0.64, "highest_plasma_frequency_eV": 1.16, "resistivity_times_mean_free_path_along_best_axis_1e-16_ohm_m2": 87.1, "resistivity_times_mean_free_path_along_worst_axis_1e-16_ohm_m2": 258}, "structure": {"cell": {"a": 6.394, "b": 3.784, "c": 7.289, "beta": 89.84}, "sites": [["Hf", "1a", 0, 0, 0], ["Zr", "1b", 0.0689, 0.5, 0.6147], ["Ti", "1a", 0.5136, 0, 0.1204], ["Ni", "1a", 0.9085, 0, 0.3643], ["Ni", "1b", 0.1551, 0.5, 0.2479], ["Ni", "1b", 0.6944, 0.5, 0.8724], ["Pd", "1a", 0.3949, 0, 0.7347], ["As", "1a", 0.2966, 0, 0.4046], ["As", "1a", 0.777, 0, 0.6782], ["As", "1b", 0.3024, 0.5, 0.9484], ["As", "1b", 0.7748, 0.5, 0.205]], "relaxed_in": "r²SCAN", "starting_structure": "a calculated one from the Open Quantum Materials Database"}, "ground_state": {"method": "r²SCAN", "program": "dft", "energy_above_hull_meV_per_atom": 21, "magnetic_order": "none"}, "notes_on_the_results": {"notes": ["The plasma frequency is 1.16 eV along b, 0.87 at 10° from [10−1] and 0.64 at 17° from [101], with a root mean square of 0.91. On their own k-mesh, these sums have 0.10 states per eV and atom at the Fermi level.", "The resistivity times λ is 87.1 × 10⁻¹⁶ Ω m² along b, 161 at 16° from [10−1] and 258 at 24° from [101], with a harmonic mean of 139.", "In this method it has few carriers, whose number rests on a slight overlap of the bands, so these figures are only rough."]}, "run_times": {"this_property": ["r²SCAN single point with band energies, 8 runs (11 atoms, 252 k-points): from 17 s (bands at 124 k-points) to 76 s (bands at 1,143 k-points) on 16 vCPUs, summing to 6.1 min.", "BoltzTraP2, band interpolation and Boltzmann transport, 4 runs (11 atoms): from 3 s (4 bands, 124 irreducible k-points) to 23 s (5 bands, 2,286 irreducible k-points) on 4 vCPUs (Intel Xeon), summing to 34 s.", "Together these used 1.7 vCPU-hours."]}}